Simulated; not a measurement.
{"formula": "C18H14N2O4", "space_group": "P-1", "property": "Bader charges", "method": {"name": "r²SCAN+rVV10, with Bader's analysis of the density", "program": "our DFT code", "known_error": "In our tests on over 100 crystals, our DFT code's and VASP's mean charges of an element differed by 0.01 e in the median, and by about 0.3 e at most, in perchlorates, where our DFT code's match a calculation with all the electrons."}, "notes": ["Sites are numbered by element in the order of the structure's list, and are given only where an element's atoms differ by 0.05 e or more.", "A Bader charge is not an oxidation state: in a salt it's usually smaller, and in an alloy it also counts how the atoms share the space.", "Our own script averages the atoms' charges, and gives any maximum of the density on a bond between two like atoms of a non-metal or metalloid to those atoms.", "The remaining notes are on the crystal's structure and ground state.", "In a crystal of molecules, the gap in r²SCAN+rVV10 was typically 35 to 45% narrower than by G₀W₀ in our tests."], "structure": {"cell": {"a": 6.678, "b": 6.759, "c": 8.209, "alpha": 99.3, "beta": 96.85, "gamma": 106.54}, "sites": [["C", "2i", 0.0279, 0.419, 0.0404], ["C", "2i", 0.0413, 0.8339, 0.7817], ["C", "2i", 0.101, 0.6871, 0.8586], ["C", "2i", 0.211, 0.3636, 0.0192], ["C", "2i", 0.2573, 0.2114, 0.0979], ["C", "2i", 0.3094, 0.5409, 0.5105], ["C", "2i", 0.3582, 0.391, 0.5905], ["C", "2i", 0.3943, 0.8047, 0.3257], ["C", "2i", 0.4499, 0.6502, 0.4188], ["H", "2i", 0.1394, 0.916, 0.702], ["H", "2i", 0.1612, 0.5744, 0.5166], ["H", "2i", 0.1941, 0.9613, 0.291], ["H", "2i", 0.2476, 0.6578, 0.8379], ["H", "2i", 0.2475, 0.3027, 0.6591], ["H", "2i", 0.3185, 0.4345, 0.9413], ["H", "2i", 0.3946, 0.1606, 0.0798], ["O", "2i", 0.2259, 0.8534, 0.3635], ["O", "2i", 0.4963, 0.8755, 0.222], ["N", "2i", 0.1349, 0.1159, 0.1973]], "relaxed_in": "r²SCAN+rVV10", "starting_structure": "a measured one from the Crystallography Open Database"}, "values": {"mean_charges_e": {"C": 0.3, "H": 0.16, "O": -1.25, "N": -1.34}, "charges_of_unlike_sites_e": {"C1": 0.0, "C2": 0.54, "C3": -0.01, "C4": -0.02, "C5": 0.55, "C6": -0.02, "C7": -0.03, "C8": 1.69, "C9": -0.02, "H1": 0.12, "H2": 0.07, "H3": 0.63, "H4": 0.07, "H5": 0.08, "H6": 0.07, "H7": 0.11}, "mean_basin_volumes_Å3": {"C": 9.5, "H": 5.3, "O": 17.8, "N": 13.6}}, "ground_state": {"method": "r²SCAN+rVV10", "program": "our DFT code", "energy_above_hull_meV_per_atom": 194, "magnetic_order": "none"}, "run_times": {"this_property": ["Our DFT code, r²SCAN+rVV10 single point with Bader charges (38 atoms, 120 k-points): 12 s on 16 vCPUs (AMD EPYC)."]}}